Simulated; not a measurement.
{"formula": "La4CoNi3", "space_group": "Pmm2", "property": "plasma frequency and Fermi velocity", "method": {"name": "r²SCAN", "program": "The DFT code and BoltzTraP2 26.3.1", "known_error": "In our tests on 28 metals, its plasma frequencies missed the measured ones by 13% in the median and were mostly too high, most of all in the magnets Fe and FeSn, at 1.7 and 2.6 times the measured."}, "notes": ["BoltzTraP2 interpolated the bands from 4824 irreducible k-points. The sums over the Fermi surface are at 300 K, without spin–orbit coupling. The plasma frequency is Drude's, unscreened. All electrons are taken to have one mean free path λ, which isn't calculated. Correlations that make electrons heavier are left out.", "These are the figures of the magnetic order that is given, and can change much with that order.", "The remaining notes are on the crystal's structure and ground state.", "r²SCAN puts the magnetic metals Cr, Fe and Co too low in energy beside many of their compounds, so one that has been made can seem unstable, most of all where that element is among its competing phases.", "r²SCAN can give a metal moments that are too large, or that the real one lacks, and can choose the wrong order."], "caution": "The crystal's structure or ground state is in some doubt; see the notes after the results.", "structure": {"cell": {"a": 3.805, "b": 4.327, "c": 11.017}, "sites": [["La", "1a", 0, 0, 0], ["La", "1b", 0, 0.5, 0.27], ["La", "1c", 0.5, 0, 0.5075], ["La", "1d", 0.5, 0.5, 0.7746], ["Co", "1a", 0, 0, 0.717], ["Ni", "1b", 0, 0.5, 0.5653], ["Ni", "1c", 0.5, 0, 0.2076], ["Ni", "1d", 0.5, 0.5, 0.0704]], "relaxed_in": "r²SCAN", "starting_structure": "a calculated one from the Alexandria database"}, "values": {"plasma_frequency_eV": 2.88, "rms_fermi_velocity_1e5_m_per_s": 3.16, "resistivity_times_mean_free_path_1e-16_ohm_m2": 20.4, "lowest_plasma_frequency_eV": 2.07, "highest_plasma_frequency_eV": 3.29, "resistivity_times_mean_free_path_along_best_axis_1e-16_ohm_m2": 16.4, "resistivity_times_mean_free_path_along_worst_axis_1e-16_ohm_m2": 34.5}, "ground_state": {"method": "r²SCAN", "program": "dft", "energy_above_hull_meV_per_atom": 53, "magnetic_order": "antiferromagnetic"}, "notes_on_the_results": {"notes": ["The plasma frequency is 3.29 eV along b, 3.12 along a and 2.07 along c, with a root mean square of 2.88. On their own k-mesh, these sums have 0.72 states per eV and atom at the Fermi level.", "The resistivity times λ is 16.4 × 10⁻¹⁶ Ω m² along b, 17.4 along a and 34.5 along c, with a harmonic mean of 20.4.", "The remaining notes are on the crystal's structure and ground state.", "Against the structure on which the magnetic orders were first compared, the lowest one's relaxation strains the crystal by up to 1.3% and shifts atoms by up to 0.08 Å."]}, "run_times": {"this_property": ["r²SCAN single point with band energies, 29 runs (16 atoms, 264 k-points, spin-polarised): from 96 s (bands at 50 k-points) to 5.3 min (bands at 320 k-points) on 16 vCPUs (AMD EPYC), summing to 95 min.", "BoltzTraP2, band interpolation and Boltzmann transport, 5 runs (16 atoms): from 4 s (26 bands, 280 irreducible k-points) to 23 s (26 bands, 1,768 irreducible k-points) on 4 vCPUs (AMD EPYC), summing to 48 s.", "BoltzTraP2, band interpolation and Boltzmann transport (16 atoms, 26 bands, 4,824 irreducible k-points): 4.8 min on 32 vCPUs (AMD EPYC).", "Together these used 28 vCPU-hours."]}}